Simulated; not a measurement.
{"formula": "RbZn4SbO7", "space_group": "P6_3mc", "property": "orbital make-up of the electronic states", "method": {"name": "r²SCAN, with Löwdin's projections of the states", "program": "our DFT code", "known_error": "In our tests on 61 crystals, our DFT code and VASP agreed within 0.05 eV on a centre and 1 point on a share nine times in ten, but another choice of orbitals often changes a share by 10 to 60% of itself, and typically moves a centre by 0.1 eV, or by 0.3 for an early metal's d and 0.7 for a metal's p."}, "notes": ["Our DFT code projects the states on free atoms' orbitals, made orthogonal by Löwdin's method, and our own script averages over energy, so counts and shares are approximate.", "A shell's centre is the mean energy of the middle 80% of its filled states, over all its element's atoms, and its marks are the means around their 10% and 90% points. Its count includes its share of the bonds, so a formally empty shell has one too.", "What a shell has below the lowest energy that is counted, as in the 2s bands of N, O and F, is left out, so its count can be short.", "In our tests against measurement (in arXiv:1505.05245 and arXiv:2007.11150), r²SCAN put the d states of Zn and Cd 1.6 to 3.2 eV too high.", "Energies are from the valence-band top, and states are counted down to −12 eV, or −17 for Rb 4p, Zn 3d and Sb 5s. A shell may have gaps between its marks, so its centre is a mean and needn't be a level. Weight in a distant band can pull a mark far out, and the centre too.", "The shares of the highest filled and the lowest empty state are means over any states that are degenerate with them. Those within 0.3 eV can differ, since a flatter band nearby can outweigh that state.", "These states are calculated without spin–orbit coupling, which would split Rb 4p and Sb 5p.", "The remaining notes are on the crystal's structure and ground state.", "The gap of an oxide of Zn, Cd, In or tetravalent Sn in r²SCAN is often half the real one."], "caution": "Some of these results are doubtful; see the notes after them.", "values": {"filled_shells": {"Rb 4p": {"electrons_per_atom": 6.0, "centre_eV": -8.86, "lower_mark_eV": -8.9, "upper_mark_eV": -8.5}, "Zn 3d": {"electrons_per_atom": 9.9, "centre_eV": -4.4, "lower_mark_eV": -5.6, "upper_mark_eV": -2.0}, "Sb 5s": {"electrons_per_atom": 0.7, "centre_eV": -8.28, "lower_mark_eV": -8.6, "upper_mark_eV": -5.0}, "Sb 5p": {"electrons_per_atom": 1.1, "centre_eV": -4.84, "lower_mark_eV": -6.1, "upper_mark_eV": -2.2}, "O 2p": {"electrons_per_atom": 5.3, "centre_eV": -2.55, "lower_mark_eV": -5.9, "upper_mark_eV": -0.5}}, "shares_within_0.3_eV_of_the_valence_band_top_percent": {"O 2p": 80, "Zn 3d": 18, "the rest": 2}, "shares_within_0.3_eV_of_the_conduction_band_bottom_percent": {"Sb 5s": 14, "O 2p": 11, "Zn 3d": 1, "the rest": 74}, "shares_of_the_highest_filled_state_percent": {"O 2p": 79, "Zn 3d": 19, "the rest": 1}, "shares_of_the_lowest_empty_state_percent": {"Sb 5s": 15, "O 2p": 5, "Zn 3d": 1, "the rest": 80}}, "structure": {"cell": {"a": 6.15, "c": 9.988}, "sites": [["Rb", "2b", "1/3", "2/3", 0], ["Zn", "2a", 0, 0, 0.0693], ["Zn", "6c", 0.1733, 0.8267, 0.3152], ["Sb", "2b", "1/3", "2/3", 0.627], ["O", "2a", 0, 0, 0.2642], ["O", "6c", 0.1784, 0.8216, 0.511], ["O", "6c", 0.4883, 0.5117, 0.7416]], "relaxed_in": "r²SCAN", "starting_structure": "a guess, made by putting other elements into another crystal's structure, and relaxing or resizing it with learned potentials"}, "ground_state": {"method": "r²SCAN", "program": "our DFT code", "energy_above_hull_meV_per_atom": 0, "magnetic_order": "none"}, "notes_on_the_results": {"notes": ["The highest energy at which Rb 4p holds most of the states is −8.75 eV, with no empty range between that and the next filled states.", "The rest of the states lies in shells that aren't named, such as most elements' outer s, or in no orbital, as between the atoms. At the conduction-band bottom it is so large that the named shells are a poor description. Most metals' empty p shells aren't projected on, so their neighbours' counts and shares take in part of that weight."]}, "run_times": {"this_property": ["Our DFT code, r²SCAN single point with density of states (26 atoms, 75 k-points, 726-point k-mesh for the density of states): 82 s on 16 vCPUs (Intel Xeon)."]}}